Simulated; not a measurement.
{"series": "Ions by the loss of Cl from CFClX, in the gas", "what_changes": "the ligand X", "about": "These values are gathered from the members' own records, and the series may have further members that aren't given here. A pair of members is compared in the methods that have both. The methods disagree on it if two put it in opposite orders, each by more than any stated margin, and it's otherwise too close to tell if one is within that margin. Signs are counted likewise. A percentage is null where the mean size is within the margin. Agreement between methods doesn't show that they're right.", "quantities": [{"quantity": "the threshold at 0 K of dissociative attachment, with the electron on what is lost, in eV", "methods_and_checks": ["A threshold is the least energy that an electron has to bring for the parts at rest, with no barrier or resonance calculated, and a negative one means that the step gives out energy. Single points in PySCF, in a triple-zeta basis with diffuse functions (quadruple zeta for CCSD(T)), on ωB97X-D3(BJ) structures, with a shared spin–orbit shift and, unless the value is vertical, zero-point energy. A member may never have been made. Each ion has the lowest form that any start reached. Other isomers weren't searched for, and may lie lower. Thresholds of attachment aren't checked against measurements."], "members": [{"member": "e⁻ + CHFCl → CHF + Cl⁻ (X = H)", "ωB97M-V": -0.16, "PBE0-D3(BJ)": 0.28, "r²SCAN-D4": 0.2, "B2GP-PLYP-D3(BJ)": -0.02, "CCSD(T)": -0.17}, {"member": "e⁻ + CFClBr → CFBr + Cl⁻ (X = Br)", "ωB97M-V": -1.04, "PBE0-D3(BJ)": -0.68, "r²SCAN-D4": -0.74, "B2GP-PLYP-D3(BJ)": -0.9, "CCSD(T)": -1.04}, {"member": "e⁻ + CFClI → CFI + Cl⁻ (X = I)", "ωB97M-V": -0.87, "PBE0-D3(BJ)": -0.56, "r²SCAN-D4": -0.65, "B2GP-PLYP-D3(BJ)": -0.76, "CCSD(T)": -0.9}], "agreement": {"margin": 0.05, "all methods": {"on_each_member's_sign": {"agree": 2, "disagree": 1}, "on_each_pair's_order": {"agree": 3, "disagree": 0}}, "PBE0-D3(BJ) against ωB97M-V": {"on_each_member's_sign": {"agree": 2, "disagree": 1}, "on_each_pair's_order": {"agree": 3, "disagree": 0}, "mean_difference": 0.37, "mean_absolute_difference_as_percent_of_the_mean_size": 53.6, "mean_absolute_difference_in_changes_between_members_as_percent_of_their_mean_size": 14.8}, "r²SCAN-D4 against ωB97M-V": {"on_each_member's_sign": {"agree": 2, "disagree": 1}, "on_each_pair's_order": {"agree": 3, "disagree": 0}, "mean_difference": 0.293, "mean_absolute_difference_as_percent_of_the_mean_size": 42.5, "mean_absolute_difference_in_changes_between_members_as_percent_of_their_mean_size": 15.9}, "B2GP-PLYP-D3(BJ) against ωB97M-V": {"on_each_member's_sign": {"agree": 2, "disagree": 0, "too_close_to_tell": 1}, "on_each_pair's_order": {"agree": 3, "disagree": 0}, "mean_difference": 0.13, "mean_absolute_difference_as_percent_of_the_mean_size": 18.8, "mean_absolute_difference_in_changes_between_members_as_percent_of_their_mean_size": 3.4}, "CCSD(T) against ωB97M-V": {"on_each_member's_sign": {"agree": 3, "disagree": 0}, "on_each_pair's_order": {"agree": 3, "disagree": 0}, "mean_difference": -0.0133, "mean_absolute_difference_as_percent_of_the_mean_size": 1.9, "mean_absolute_difference_in_changes_between_members_as_percent_of_their_mean_size": 3.4}}}, {"quantity": "the threshold at 0 K of dissociative ionisation, in eV", "methods_and_checks": ["A threshold is the least energy that an electron has to bring for the parts at rest, with no barrier or resonance calculated, and a negative one means that the step gives out energy. Single points in PySCF, in a triple-zeta basis with diffuse functions (quadruple zeta for CCSD(T)), on ωB97X-D3(BJ) structures, with a shared spin–orbit shift and, unless the value is vertical, zero-point energy. A member may never have been made. Each ion has the lowest form that any start reached. Other isomers weren't searched for, and may lie lower. The check that follows covers only the members that are marked as within it. On 16 measured thresholds of dissociative ionisation (of halomethanes, three hydrides and three carbonyls), ωB97M-V is off by a mean of 0.25 eV (2.1%), which passes the limit of 3% that was set beforehand, as do its trends."], "members": [{"member": "e⁻ + CFClBr → CFBr⁺ + Cl + 2 e⁻ (X = Br)", "ωB97M-V": 12.4, "PBE0-D3(BJ)": 12.48, "r²SCAN-D4": 12.42, "B2GP-PLYP-D3(BJ)": 12.31, "CCSD(T)": 12.36}, {"member": "e⁻ + CFClI → CFI⁺ + Cl + 2 e⁻ (X = I)", "ωB97M-V": 12.04, "PBE0-D3(BJ)": 12.11, "r²SCAN-D4": 12.04, "B2GP-PLYP-D3(BJ)": 11.93, "CCSD(T)": 11.93}], "agreement": {"margin": 0.05, "all methods": {"on_each_member's_sign": {"agree": 2, "disagree": 0}, "on_each_pair's_order": {"agree": 1, "disagree": 0}}, "PBE0-D3(BJ) against ωB97M-V": {"on_each_member's_sign": {"agree": 2, "disagree": 0}, "on_each_pair's_order": {"agree": 1, "disagree": 0}, "mean_difference": 0.075, "mean_absolute_difference_as_percent_of_the_mean_size": 0.6, "mean_absolute_difference_in_changes_between_members_as_percent_of_their_mean_size": 2.8}, "r²SCAN-D4 against ωB97M-V": {"on_each_member's_sign": {"agree": 2, "disagree": 0}, "on_each_pair's_order": {"agree": 1, "disagree": 0}, "mean_difference": 0.01, "mean_absolute_difference_as_percent_of_the_mean_size": 0.1, "mean_absolute_difference_in_changes_between_members_as_percent_of_their_mean_size": 5.6}, "B2GP-PLYP-D3(BJ) against ωB97M-V": {"on_each_member's_sign": {"agree": 2, "disagree": 0}, "on_each_pair's_order": {"agree": 1, "disagree": 0}, "mean_difference": -0.1, "mean_absolute_difference_as_percent_of_the_mean_size": 0.8, "mean_absolute_difference_in_changes_between_members_as_percent_of_their_mean_size": 5.6}, "CCSD(T) against ωB97M-V": {"on_each_member's_sign": {"agree": 2, "disagree": 0}, "on_each_pair's_order": {"agree": 1, "disagree": 0}, "mean_difference": -0.075, "mean_absolute_difference_as_percent_of_the_mean_size": 0.6, "mean_absolute_difference_in_changes_between_members_as_percent_of_their_mean_size": 19.4}}}, {"quantity": "the threshold at 0 K of dissociative attachment, with the electron on what remains, in eV", "methods_and_checks": ["A threshold is the least energy that an electron has to bring for the parts at rest, with no barrier or resonance calculated, and a negative one means that the step gives out energy. Single points in PySCF, in a triple-zeta basis with diffuse functions (quadruple zeta for CCSD(T)), on ωB97X-D3(BJ) structures, with a shared spin–orbit shift and, unless the value is vertical, zero-point energy. A member may never have been made. Each ion has the lowest form that any start reached. Other isomers weren't searched for, and may lie lower. Thresholds of attachment aren't checked against measurements."], "members": [{"member": "e⁻ + CFClBr → CFBr⁻ + Cl (X = Br)", "ωB97M-V": 1.29, "PBE0-D3(BJ)": 1.44, "r²SCAN-D4": 1.34, "B2GP-PLYP-D3(BJ)": 1.26, "CCSD(T)": 1.22}, {"member": "e⁻ + CFClI → CFI⁻ + Cl (X = I)", "ωB97M-V": 1.13, "PBE0-D3(BJ)": 1.27, "r²SCAN-D4": 1.17, "B2GP-PLYP-D3(BJ)": 1.12, "CCSD(T)": 1.08}], "agreement": {"margin": 0.05, "all methods": {"on_each_member's_sign": {"agree": 2, "disagree": 0}, "on_each_pair's_order": {"agree": 1, "disagree": 0}}, "PBE0-D3(BJ) against ωB97M-V": {"on_each_member's_sign": {"agree": 2, "disagree": 0}, "on_each_pair's_order": {"agree": 1, "disagree": 0}, "mean_difference": 0.145, "mean_absolute_difference_as_percent_of_the_mean_size": 12.0, "mean_absolute_difference_in_changes_between_members_as_percent_of_their_mean_size": 6.2}, "r²SCAN-D4 against ωB97M-V": {"on_each_member's_sign": {"agree": 2, "disagree": 0}, "on_each_pair's_order": {"agree": 1, "disagree": 0}, "mean_difference": 0.045, "mean_absolute_difference_as_percent_of_the_mean_size": 3.7, "mean_absolute_difference_in_changes_between_members_as_percent_of_their_mean_size": 6.2}, "B2GP-PLYP-D3(BJ) against ωB97M-V": {"on_each_member's_sign": {"agree": 2, "disagree": 0}, "on_each_pair's_order": {"agree": 1, "disagree": 0}, "mean_difference": -0.02, "mean_absolute_difference_as_percent_of_the_mean_size": 1.7, "mean_absolute_difference_in_changes_between_members_as_percent_of_their_mean_size": 12.5}, "CCSD(T) against ωB97M-V": {"on_each_member's_sign": {"agree": 2, "disagree": 0}, "on_each_pair's_order": {"agree": 1, "disagree": 0}, "mean_difference": -0.06, "mean_absolute_difference_as_percent_of_the_mean_size": 5.0, "mean_absolute_difference_in_changes_between_members_as_percent_of_their_mean_size": 12.5}}}]}